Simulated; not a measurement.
{"what": "The least recoil energy that knocks SiF off a surface, as in sputtering and in the ion step of plasma atomic layer etching", "surface": "bare β-Si₃N₄(10-10), then modified (added HF: 1 in the cell, or 0.8 per nm²)", "kick": "It's given to the group SiF, led by its Si, along the outward normal. All its atoms get the same velocity, whereas a real collision usually hits one. Of a recoil of the Si alone, only 60% would be the motion of the group as a whole, so its threshold could be quite different.", "series": "Other records change the material, its ending, the modifier, its coverage, the kicked atoms or the angle.", "method": "Born–Oppenheimer molecular dynamics in plane-wave PAW DFT, with r²SCAN in VASP, a cutoff of 400 eV and no dipole correction. It has Γ alone, Gaussian smearing of 0.08 eV, whose free energy it follows, and the PAW files F, H, N and Si.", "search": "The kicked atoms are given one common velocity, and the rest start still, at 0 K. Velocity Verlet moves them on VASP's forces, with no thermostat and a time step that keeps each move under about 0.1 Å. As bonds stretch, the electrons are solved again from spin-polarised starts, and a lower state is taken. A trial near the threshold then goes back to about where that state became the lower. The energy that it still gains is added to the outward motion of the kicked atoms and their ligands. A trial ends once the leading atom has turned back, or has come clear, with whatever it carries, by 2.5 Å more than the covalent radii's sum and at least 4 Å, or by 0.8 Å less once it's over the whole slab and pulled by under 0.2 eV/Å. One that does neither in 1.6 ps or 700 steps, or that nears the slab's next image, counts as not leaving. One that is clear counts as leaving if it has energy to spare. That is its kinetic energy along the normal, less the binding that remains and the numerical drift of the total energy, of which a hot molecule, or one with atoms that weren't kicked, is charged only its rise's share. The binding comes from the slab and the fragment calculated apart, each neutral and as it stands. Kicks are tried until one that takes it off and one that doesn't lie within 6%. That assumes that a stronger kick never does less, which can fail where the atom runs into others or can take them with it. Where that seemed likely, a weaker kick was tried too.", "limits": "This is one site and one direction, and counts only the first flight. What leaves is taken to be neutral, and the electrons stay in their lowest state that was found. Their total spin is free to change, which a real flight may be too quick for, and would then cost more. There are no vibrations, which would spread the threshold, and no spin–orbit coupling, which would lower it for a heavy open-shell atom. It isn't the ion energy at which sputtering begins, since an ion passes on only part of its energy, and that has to be turned outwards.", "check_against_measurements": "Three thresholds in r²SCAN were checked against electron-beam damage. A threshold's largest part is the energy to free an atom, which was checked by 24 elements' cohesive energies, without zero-point or spin–orbit terms. In r²SCAN those are a mean of 0.36 eV (6%) off, and the differences between elements 0.51 eV (25%), of which 94% have the right sign. The three thresholds meet the marks that were set beforehand, and those differences miss theirs, of 20%. Neither check has a surface of this sort, so it's unchecked.", "slab": "FH₁₃N₄₈Si₃₆, over 132 Å². The slab was cut from the bulk crystal, with six planes of Si. Its lowest layers are held at the bulk's places, and their cut bonds are capped with H. Its top was annealed with the learned potential PET-MAD-S 1.6, and r²SCAN+rVV10 then chose among several forms. Of the surface before its modification: This is the cleaved face, on which half of the threefold Si atoms have sunk towards a fourth N. It has states in the gap. The modified layer is the lowest, in r²SCAN+rVV10 in our DFT code, of those that learned potentials proposed after 4,624 trial structures. A plasma leaves a layer that is less ordered, and often thicker. Its lattice is r²SCAN+rVV10's, from our DFT code. Its free atoms were relaxed in r²SCAN in VASP, to a largest force of 0.02 eV/Å.", "threshold_in_r²SCAN": {"eV": 14.6, "between_eV": [14.57, 15.37], "found": "where the spare energy vanishes, by interpolation", "the_Si_leaves_just_above_it_as": "SiF", "ratio_to_the_frozen_removal_energy": 1.18}, "the_kicked_atoms": {"about": "In r²SCAN, before the kick. Bonds are judged by distance, up to 1.25 times the covalent radii's sum, but none is counted between a compound's cations, and only one for an H on a non-metal. Bader's charges scatter by about 0.1 e between like atoms.", "kicked_mass_Da": 47.1, "depth_of_the_Si_under_the_highest_atom_Å": 1.58, "bonds_to_the_rest_Å": {"Si–N": [1.69, 1.71, 1.75]}, "bonds_within_the_group_Å": {"Si–F": [1.59]}, "Bader_charges_e": {"the_kicked_Si": 3.14, "the_whole_group": 2.29, "mean_of_the_atoms_that_hold_it": {"N": -2.3}}, "the_slab's_gap_on_these_k_points_eV": 2.11}, "frozen_removal_energy": {"about": "The energy to take the kicked atoms far away with every atom frozen, theirs and the slab's, as single points on the r²SCAN structure. The slab and the free atoms are each neutral, and each the lowest that a few starting spins led to. The other methods start from r²SCAN's electronic states, and only rVV10 has long-range dispersion. Nothing relaxes, so it's more than a desorption energy.", "eV": {"r²SCAN": 12.45, "r²SCAN+rVV10": 12.64, "PBEsol": 12.33, "RPBE": 10.99, "HSE06": 12.94}, "the_methods": "agree that it costs energy", "spread_eV": 1.95, "spread_%_of_r²SCAN's": 15.7, "moments_in_r²SCAN_μB": {"free SiF": 1, "the slab that is left": 3.0}}, "trials_in_r²SCAN": [{"kick_eV": 14.57, "outcome": "SiF comes clear, but would fall back", "after_fs": 145, "steps_calculated": 118, "highest_rise_of_the_group's_centre_Å": 3.56, "kinetic_energy_along_the_normal_eV": 0.21, "binding_that_remains_eV": 0.27, "spare_eV": -0.07, "gained_by_changes_of_spin_state_eV": 0.06, "drift_of_the_total_energy_%_of_the_kick": 0.2}, {"kick_eV": 15.37, "outcome": "SiF leaves", "after_fs": 108, "steps_calculated": 78, "highest_rise_of_the_group's_centre_Å": 3.77, "kinetic_energy_along_the_normal_eV": 1.01, "binding_that_remains_eV": 0.27, "spare_eV": 0.64, "gained_by_changes_of_spin_state_eV": 0.04, "drift_of_the_total_energy_%_of_the_kick": 1.1}, {"kick_eV": 17.73, "outcome": "SiF leaves", "after_fs": 76, "steps_calculated": 60, "highest_rise_of_the_group's_centre_Å": 3.88, "kinetic_energy_along_the_normal_eV": 3.71, "binding_that_remains_eV": 0.19, "spare_eV": 3.42, "gained_by_changes_of_spin_state_eV": 0.09, "drift_of_the_total_energy_%_of_the_kick": 0.8}], "the_slowest_flight_that_left": {"about": "In r²SCAN, after the kick of 15.37 eV. The rise, the kinetic energy and the pull are along the normal, for the centre of mass of the kicked atoms with any ligands that hung on them, less any that have broken away. Their moment is that within the PAW spheres, which hold only part of it.", "columns": ["fs", "rise_Å", "kinetic_energy_eV", "the_cell's_potential_energy_eV", "pull_back_eV_per_Å", "moment_μB"], "rows": [[6.87, 0.53, 12.83, 2.39, 8.58, 0.0], [14.23, 1.01, 8.11, 6.38, 9.8, 0.0], [24.31, 1.51, 4.52, 9.15, 5.5, 0.29], [37.81, 2.03, 3.03, 10.6, 2.29, 0.0], [52.81, 2.51, 2.0, 10.88, 1.88, 0.0], [72.31, 3.0, 1.29, 11.56, 0.83, 0.16], [96.31, 3.53, 1.07, 12.04, 0.28, 0.28]], "hardest_pull_eV_per_Å": 10.3, "at_a_rise_of_Å": 0.86, "as_SiF_comes_clear": {"angle_from_the_normal_deg": 11, "kinetic_energy_of_its_sideways_motion_eV": 0.04, "kinetic_energy_of_its_rotation_and_vibration_eV": 0.09, "kinetic_energy_of_the_slab_eV": 1.42, "largest_move_of_an_atom_of_the_slab_Å": 0.93}}, "tests_of_the_method": {"The frozen removal energy in r²SCAN on a shifted 2×2 mesh": {"eV": 12.53, "difference_eV": 0.08, "difference_%": 0.7}}, "structure": {"about": "In Å, with atoms counted from 0.", "cell": [[11.558, 0.0, 0.0], [-1.572, 11.451, 0.0], [0.0, 0.0, 22.4]], "symbols": ["Si", "Si", "Si", "Si", "Si", "Si", "N", "N", "N", "N", "N", "N", "N", "N", "N", "N", "N", "N", "N", "N", "N", "N", "N", "N", "Si", "Si", "Si", "Si", "Si", "Si", "Si", "Si", "Si", "Si", "Si", "Si", "H", "H", "H", "H", "H", "H", "H", "H", "H", "H", "H", "H", "N", "N", "N", "N", "N", "N", "N", "N", "N", "N", "N", "N", "Si", "Si", "Si", "Si", "Si", "Si", "Si", "Si", "Si", "Si", "Si", "Si", "N", "N", "N", "N", "N", "N", "N", "N", "N", "N", "N", "N", "N", "N", "N", "N", "N", "N", "Si", "Si", "Si", "Si", "Si", "Si", "H", "F"], "positions": [[8.683, 2.225, 3.477], [10.872, 0.317, 3.477], [6.495, 4.134, 3.477], [-0.071, 9.859, 3.477], [2.118, 7.951, 3.477], [4.306, 6.042, 3.477], [5.232, 0.477, 3.956], [5.848, 10.02, 3.956], [3.044, 2.386, 3.956], [8.037, 8.111, 3.956], [10.225, 6.203, 3.956], [0.855, 4.294, 3.956], [7.058, 2.571, 3.975], [9.247, 0.663, 3.975], [4.87, 4.48, 3.975], [9.863, 10.205, 3.975], [0.493, 8.297, 3.975], [2.681, 6.388, 3.975], [3.159, 9.145, 4.179], [5.348, 7.237, 4.179], [0.971, 11.054, 4.179], [7.536, 5.328, 4.179], [9.725, 3.42, 4.179], [0.355, 1.511, 4.179], [2.614, 10.729, 4.629], [4.802, 8.82, 4.629], [1.998, 1.186, 4.629], [6.991, 6.912, 4.629], [9.18, 5.004, 4.629], [-0.19, 3.095, 4.629], [6.138, 1.516, 4.997], [6.754, 11.059, 4.997], [3.95, 3.425, 4.997], [8.943, 9.15, 4.997], [-0.427, 7.242, 4.997], [1.761, 5.333, 4.997], [4.838, 0.961, 3.159], [5.454, 10.504, 3.159], [2.649, 2.87, 3.159], [7.642, 8.595, 3.159], [9.831, 6.686, 3.159], [0.461, 4.778, 3.159], [8.768, 2.326, 2.0], [10.956, 0.417, 2.0], [6.58, 4.234, 2.0], [0.014, 9.96, 2.0], [2.203, 8.051, 2.0], [4.391, 6.142, 2.0], [7.264, 0.6, 5.923], [7.878, 10.159, 5.922], [5.076, 2.53, 5.907], [10.07, 8.23, 5.91], [0.687, 6.327, 5.923], [2.896, 4.427, 5.923], [2.798, 10.892, 6.35], [4.884, 8.889, 6.389], [1.989, 1.13, 6.456], [7.107, 7.042, 6.37], [9.122, 4.922, 6.48], [-0.048, 3.218, 6.361], [3.929, 10.039, 7.314], [6.204, 8.194, 7.354], [3.432, 0.489, 7.414], [8.354, 6.347, 7.408], [10.633, 4.338, 7.399], [1.181, 2.472, 7.384], [7.398, 0.78, 7.629], [8.0, 10.226, 7.673], [5.19, 2.615, 7.652], [10.215, 8.361, 7.671], [0.769, 6.466, 7.691], [2.959, 4.505, 7.681], [6.958, 2.456, 7.891], [9.057, 0.444, 8.078], [4.688, 4.269, 8.041], [9.743, 10.059, 7.923], [0.346, 8.118, 8.05], [2.507, 6.188, 8.02], [3.001, 8.968, 8.37], [5.189, 7.04, 8.348], [0.856, 10.828, 8.344], [7.371, 5.165, 8.357], [9.594, 3.206, 8.346], [0.187, 1.312, 8.34], [4.86, 11.04, 8.332], [6.973, 9.183, 8.391], [4.316, 1.459, 8.365], [9.209, 7.297, 8.377], [-0.162, 5.337, 8.393], [2.053, 3.374, 8.394], [1.334, 9.258, 8.811], [3.568, 7.423, 8.173], [-0.683, 11.286, 7.889], [5.755, 5.48, 8.27], [8.072, 3.722, 7.811], [10.138, 1.652, 8.317], [5.336, 10.514, 9.067], [1.284, 9.118, 10.393]], "held_atoms": [0, 1, 2, 3, 4, 5, 6, 7, 8, 9, 10, 11, 12, 13, 14, 15, 16, 17, 18, 19, 20, 21, 22, 23, 24, 25, 26, 27, 28, 29, 30, 31, 32, 33, 34, 35, 36, 37, 38, 39, 40, 41, 42, 43, 44, 45, 46, 47], "kicked_atoms": [90, 97], "direction_of_the_kick": [0, 0, 1], "moves_of_over_0.2_Å_by_the_end_of_the_trial_at_15.37_eV": {"N 56": [0.18, 0.24, -0.1], "Si 62": [-0.2, -0.09, -0.03], "N 75": [-0.11, -0.03, 0.33], "N 76": [-0.13, -0.16, -0.11], "N 77": [0.05, -0.07, 0.2], "N 78": [0.24, -0.03, 0.22], "N 80": [-0.09, 0.21, 0.23], "N 84": [-0.27, 0.19, -0.05], "N 88": [0.2, -0.22, -0.03], "Si 90": [-0.11, 0.17, 3.85], "Si 91": [0.0, -0.08, 0.48], "Si 92": [-0.18, -0.12, 0.9], "H 96": [-0.68, 0.39, 0.17], "F 97": [0.13, 0.49, 3.66]}}, "run_times": ["r²SCAN relaxation in VASP (98 atoms): 519 s on 16 vCPUs (AMD EPYC).", "single point in VASP (r²SCAN), 7 runs (96 to 98 atoms): 102 to 956 s each on 16 vCPUs (AMD EPYC, Intel Xeon).", "single points of a free atom or molecule in VASP, in several spin states (r²SCAN), 4 runs (2 atoms): 41 to 50 s each on 16 vCPUs (AMD EPYC, Intel Xeon).", "a leg of a r²SCAN trajectory in VASP, 11 runs (98 atoms): 931 to 5,543 s each on 16 vCPUs (AMD EPYC, Intel Xeon).", "single points in VASP (r²SCAN, r²SCAN+rVV10, PBEsol, RPBE), 2 runs (96 to 98 atoms): 261 to 339 s each on 16 vCPUs (AMD EPYC).", "single points of a free atom or molecule in VASP, in several spin states (r²SCAN, r²SCAN+rVV10, PBEsol, RPBE) (2 atoms): 51 s on 16 vCPUs (Intel Xeon).", "r²SCAN single point in VASP, with Bader's charges by critic2 (98 atoms): 159 s on 16 vCPUs (AMD EPYC).", "single points in VASP (r²SCAN, HSE06), 2 runs (96 to 98 atoms): 323 to 534 s each on 16 vCPUs (AMD EPYC).", "single points of a free atom or molecule in VASP, in several spin states (r²SCAN, HSE06) (2 atoms): 86 s on 16 vCPUs (AMD EPYC)."]}